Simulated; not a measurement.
{"formula": "Ti3Ir3Ge2Si", "space_group": "P-62m", "property": "relaxed structure and formation energy", "method": {"name": "r²SCAN", "program": "dft", "known_error": "On alloys and other crystals with few anions or none in our tests, it missed measured formation enthalpies by 0.05 eV per atom and volumes by 1.5% on average. Its competing phases and elements may have used any of our builds. Put on one zero, their energies agreed within 0.13 meV per atom in nine of ten, but about one magnetic run in fifty ended in another state."}, "notes": ["A learned potential took the relaxation's first steps, and DFT finished it. No distortion of lower symmetry was looked for, except any that an order of spins or orbitals brings, so the crystal may be unstable against one.", "The values with spin–orbit coupling rest on a further run, with no atom moved. All the others leave it out.", "The hull is built from a list of measured and predicted phases of these elements, in the same method. Most of those were relaxed by a learned potential and then loosely by DFT, which in a few left the potential's cell as it was.", "In our tests the cohesive energies of 22 transition metals missed by 0.4 eV per atom on average, and a compound carries its elements' errors in proportion.", "The states at the Fermi level are averaged over about 0.1 eV.", "Our list of phases has no other structure of this formula, so none was compared."], "structure": {"cell": {"a": 6.399, "c": 3.775}, "sites": [["Ti", "3f", 0.4199, 0, 0], ["Ir", "3g", 0.7542, 0, 0.5], ["Ge", "2d", "1/3", "2/3", 0.5], ["Si", "1a", 0, 0, 0]], "relaxed_in": "r²SCAN", "before_relaxation": {"source": "a guess, made by putting other elements into another crystal's structure, and relaxing or resizing it with learned potentials", "space_group": "P-62m", "cell": {"a": 6.439, "c": 3.716}, "sites": [["Ti", "3f", 0.4157, 0, 0], ["Ir", "3g", 0.7538, 0, 0.5], ["Ge", "2d", "1/3", "2/3", 0.5], ["Si", "1a", 0, 0, 0]]}}, "values": {"formation_energy_eV_per_atom": -0.881, "energy_above_hull_meV_per_atom": 0, "cohesive_energy_eV_per_atom": 6.2, "band_gap_eV": 0.0, "states_at_fermi_level_per_eV_per_atom": 0.83, "unenhanced_sommerfeld_coefficient_mJ_per_K2_per_mol_of_atoms": 1.96, "density_g_per_cm3": 11.09, "volume_Å3_per_atom": 14.87, "magnetic_order": "none", "formation_energy_with_spin_orbit_eV_per_atom": -0.875, "band_gap_with_spin_orbit_eV": 0.0, "states_at_fermi_level_with_spin_orbit_per_eV_per_atom": 0.74, "dimensions_of_bonding": 3, "is_polar": false, "nearest_neighbours_Å": {"Ir–Ge": 2.46, "Ir–Si": 2.46, "Ti–Si": 2.69}, "neighbours": {"Ti": "1 Si at 2.69 Å, 4 Ge at 2.69 Å, 6 Ir (2 at 2.85 and 4 at 3.00 Å) and 4 Ti at 3.32 Å", "Ir": "2 Si at 2.46 Å, 2 Ge at 2.46 Å, 2 Ir at 2.72 Å and 6 Ti (2 at 2.85 and 4 at 3.00 Å)", "Ge": "3 Ir at 2.46 Å and 6 Ti at 2.69 Å", "Si": "6 Ir at 2.46 Å and 3 Ti at 2.69 Å"}, "shortest_distances_of_other_pairs_Å": {"Ge–Ge": 3.69, "Si–Si": 3.77}, "lowest_mixture_of_other_formulas": [{"formula": "TiIrGe", "space_group": "Pnma", "share_of_atoms": 0.667, "formation_energy_eV_per_atom": -0.776, "structure_is_from": "the Materials Project"}, {"formula": "TiIrSi", "space_group": "Pnma", "share_of_atoms": 0.333, "formation_energy_eV_per_atom": -1.068, "structure_is_from": "the Materials Project"}], "energy_above_that_mixture_meV_per_atom": -8}, "notes_on_the_results": {"notes": ["The formation energy is relative to ω-Ti (lower in r²SCAN than its usual form), fcc Ir, diamond Ge and diamond Si.", "The relaxed crystal is itself among the listed phases, one built by analogy with a form of Ti₃Mn₃Ge₂Si.", "No lower state came from starting with parallel or opposed spins."]}, "run_times": {"relaxation_and_ground_state": ["The learned potential PET-MAD, first guess at the structure, which DFT may not use (9 atoms): 12 s on 4 vCPUs (Intel Xeon).", "r²SCAN single point, 8 runs: from 14 s (9 atoms, 360 k-points, light settings) to 71 s (9 atoms, 360 k-points, spin-polarised, light settings) on 4 vCPUs (AMD EPYC), summing to 4.0 min.", "r²SCAN single point, 3 runs (18 atoms, 180 k-points, spin-polarised, light settings): 20 to 25 s each on 16 vCPUs (AMD EPYC), summing to 66 s.", "r²SCAN relaxation (9 atoms, 360 k-points, 6 steps): 25 s on 4 vCPUs (AMD EPYC).", "r²SCAN single point with band energies (9 atoms, 396 k-points, bands at 168 k-points): 10 s on 16 vCPUs (AMD EPYC).", "r²SCAN single point with density of states (9 atoms, 200 k-points, 1,600-point k-mesh for the density of states): 20 s on 4 vCPUs (AMD EPYC).", "r²SCAN+SOC single point with density of states (9 atoms, 200 k-points, 1,600-point k-mesh for the density of states): 24 s on 16 vCPUs (AMD EPYC).", "Together these used 47 vCPU-minutes."]}}